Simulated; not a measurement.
{"formula": "Ca3Pd3Ge", "space_group": "Cmcm", "property": "barrier to an atom's migration", "of": {"atom": "Ca", "mechanism": "vacancy", "path": "the easiest that leads in all three directions"}, "method": {"name": "r²SCAN in a supercell, on paths from nudged elastic bands in the learned potential PET-MAD", "program": "The DFT code, with UPET 0.3.1 and ASE 3.30 for the paths", "known_error": "For vacancies in eight pure metals in our tests, plain r²SCAN missed measured barriers by 0.12 eV on average."}, "notes": ["The barrier is the least energy, above the lowest form of one isolated vacancy, at which the hops that were found join into one network in three directions. The energy to make the vacancy, its binding to other defects, and zero-point motion are left out.", "The supercell has 70 atoms and repeats every 10.6 Å, with the crystal's lattice held. The vacancy is neutral, since the crystal is a metal.", "The potential's own figures and the size corrections come from structures that the learned potential PET-MAD relaxed and DFT didn't. The potential was trained on r²SCAN.", "Each energy has its own size correction, for the strain between the defect and its periodic copies, which the potential finds in a cell of 280 atoms.", "An element's sites are numbered in the order in which the structure lists them.", "The search follows a limited number of forms and hops, and can miss a lower path.", "Fixed settings of the search for hops, unless a run says otherwise: BFGS relaxes the defect's forms to 0.015 eV/Å or for 150 steps, whichever comes first. Each hop is first relaxed halfway along, in up to 5 of the roomiest ways past the atoms in between. Only hops that may bear on a barrier, and a few more, get a band, by one of those ways. Another way gets one only if its middle lies below that band's top, so a lower way can be missed. A band starts with 5 to 9 images between its ends, and has springs of 1 eV/Å² and the improved tangent. FIRE moves it to 0.3 eV/Å or for 25 steps, and then, with its top image climbing and looser limits for the others, to 0.04 eV/Å or for 80 steps. A band that passes a resting place is split there. A top image that hasn't settled is then moved on its own, by BFGS. A hop is given up if its ends relax to other places, if over 0.12 eV/Å is left on its top image, or if an atom jumps over 2.2 Å between images. In a larger cell BFGS relaxes each form and saddle to 0.01 eV/Å or for 110 steps, with a saddle kept from moving along its unstable mode, or along its band if none is found. It counts as lost there if its fastest atom's distance to one of its 4 nearest neighbours changes by over 0.3 Å. Any band still running 120 minutes into the search is stopped, and so is any relaxation at 180 minutes.", "Fixed settings of the denser bands in PET-MAD: up to 12 hops that still have no saddle, and may decide the easiest path or the barrier that was asked for, get such bands from two starts, and keep the lower. Those have 7 to 35 images between their ends, whatever number the run has set, and springs of 5 eV/Å². FIRE moves them whole for up to 250 steps, and only then do their top images climb, by BFGS. They are given up 220 minutes into the search, and in this potential the search's other two limits on time are 180 minutes longer than usual.", "Fixed settings of DFT's correction of a hop: it takes up to 10 quasi-Newton steps, which start from the potential's force constants and move no atom over 0.2 Å. They end once the next is predicted to change the energy by under 0.02 eV, or 0.06 after the last that is allowed, and that change is added. A saddle whose first forces reach 0.15 eV/Å (rms) is also tested by a step off it, if any step is left."], "caution": "Some of these results are doubtful; see the notes after them.", "structure": {"cell": {"a": 4.174, "b": 10.629, "c": 13.948}, "sites": [["Ca", "4c", 0, 0.0055, 0.25], ["Ca", "8f", 0, 0.2859, 0.103], ["Pd", "4c", 0, 0.7133, 0.25], ["Pd", "8f", 0, 0.4276, 0.5868], ["Ge", "4a", 0, 0, 0]], "relaxed_in": "r²SCAN", "starting_structure": "a calculated one from the Alexandria database"}, "values": {"barrier_in_all_three_directions_eV": 0.77, "hops_calculated_in_DFT": [{"between": "Ca2 and Ca2", "length_Å": 3.63, "saddle_above_the_lowest_form_eV": 0.56}, {"between": "Ca2 and Ca1", "length_Å": 3.74, "saddle_above_the_lowest_form_eV": 0.68}, {"between": "Ca2 and Ca1", "length_Å": 3.62, "direction": "along ⟨021⟩", "saddle_above_the_lowest_form_eV": 0.77}], "energy_above_the_lowest_form_eV": {"Ca2": 0.0, "Ca1": 0.04}, "neighbours_of_the_moving_atom": {"at_the_limiting_saddle": "4 Pd at 2.71 to 2.79 Å and 1 Ge at 3.01 Å", "nearest_other_atom_there": "Ca at 3.50 Å", "nearest_Pd_there_had_they_not_moved": "2.43 to 2.56 Å", "nearest_Pd_when_it_is_on_its_lattice_site": "7 at 3.04 to 3.17 Å"}, "size_correction_in_the_barrier_eV": 0.03, "by_the_learned_potential_alone": {"barrier_in_all_three_directions_eV": 0.92, "energies_along_the_limiting_hop_without_size_correction_eV": [0.0, 0.14, 0.44, 0.75, 0.89, 0.79, 0.52, 0.23, 0.07], "limiting_hop_bows_by_Å": 0.0}}, "ground_state": {"method": "r²SCAN", "program": "dft", "energy_above_hull_meV_per_atom": 55, "magnetic_order": "none"}, "notes_on_the_results": {"notes": ["As the potential relaxes it, without DFT, the vacancy is lowest at Ca2. It is 0.08 eV higher at Ca1.", "For the lowest vacancy, the other form and 1 of the other saddles, DFT's energy is that of a structure which the potential relaxed and DFT didn't, since DFT's forces on it were already small. Only hops between Ca's own sites were tried, though in an alloy a path through another element's may be lower.", "On the potential's vacancy and saddle, r²SCAN found forces of 0.05 eV/Å (rms). Relaxing the saddle in r²SCAN moved atoms by up to 0.07 Å. That took 1 step for the saddle.", "Of 7 candidate hops, the potential has a finished band for 3. Those with no finished band include one from Ca2 to Ca2, of 4.17 Å along a, whose roughly relaxed middle lies at 1.64 eV.", "The easiest path, which crosses the crystal along a, takes 0.56 eV, by a calculation that rests partly on structures which only the potential relaxed.", "In the supercell the potential has 0.70 eV for the saddle that limits its own easiest path, and on the same structures, with no atom moved, a second potential, PET-OMat, has 0.70 eV."]}, "run_times": {"this_property": ["The learned potential PET-MAD, relaxations and nudged elastic bands for a vacancy's hops, then single points of the smaller cell in PET-OMat (69 atoms, at least 3 paths, minima and saddles relaxed again with 279 atoms): 1.9 min on 16 vCPUs (Intel Xeon).", "The learned potential PET-MAD, finite-difference Hessian to precondition DFT's steps, 5 runs (69 atoms): 50 to 65 s each on 4 vCPUs, summing to 4.9 min.", "r²SCAN single point, 7 runs (69 atoms, 45 k-points): 2.3 to 5.8 min each on 16 vCPUs (Intel Xeon), summing to 30 min.", "Together these used 8.8 vCPU-hours."]}}